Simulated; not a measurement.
{"fragment": "AlCl3", "formula": "AlCl3", "covered_by": "F*, 21 in the cell, or 15.1 a nm²", "face": "Al₃Ta(110)", "about": "Part of a network of reactions for the thermal atomic layer deposition of Al3Ta on itself. The slab was cut from the crystal at rev-vdW-DF2's lattice (a = 3.846, c = 8.550 Å), and is 8.1 Å thick, with its lowest 57% of atoms held and Al outermost. In rev-vdW-DF2 it had the lowest surface energy of 23 endings of 9 low-index faces that aren't polar, each in its smallest cell, at chemical potentials midway between those of the film's equilibria with its two neighbouring solids. In rev-vdW-DF2's tests of this slab with Cl, CO and an adatom, a finer k-mesh than the energies' moved an energy of adsorption by up to 0.01 eV (0.7%), a wider cell (where the site was the same) by 0.01 eV (0.6%), and more held layers by 0.04 eV (2.3%), where the percentages are of those energies' mean size.", "method": "Plane-wave PAW DFT in our DFT code. rev-vdW-DF2 made the structures and vibrations, from starts that learned potentials proposed, and r²SCAN+rVV10, optB88-vdW and RPBE are single points on those structures. optB88-vdW is close kin to rev-vdW-DF2, so their agreement shows little. RPBE has no dispersion, so it binds large fragments too weakly, to the slab and to each other. A star marks what is adsorbed. Energies are electronic, with no zero-point energy unless they say so. PET-MAD ran with D3 dispersion. The slab is Al66Ta18, with its lowest 48 atoms held, in a cell of 1.40 nm² by 27.5 Å, with a dipole correction. Its k-mesh is 2×2 shifted for structures and 3×3 for energies, which are extrapolated from a Gaussian smearing of 0.2 eV. Each energy had a search for lower electronic states. rev-vdW-DF2's also tested for a magnet, and the other methods have spin only where it found one. In a bond or a structure the slab's atoms are marked (s) and the layer's (l), and z is from the slab's highest atom under the layer alone. Atoms count as bonded within 1.22 times the sum of their covalent radii plus 0.1 Å, and hollows of different stacking aren't told apart. Wavenumbers are with the slab held still, so by the reduced mass the stretch of a bond to one of its atoms is too low, by up to about half where that atom is much the lighter. The layer is held still too, so the stretch of a heavy atom's bond to one of its light atoms can be several times too low. The layer's copies are spectators, and whatever the equation names is added to them. Every structure has that same count, which stay whole on the slab but are arranged anew, and its energy is taken against the layer alone, as its own search arranged it, which needn't be the lowest way. What is added can squeeze the spectators into the rest of a small cell, which can cost more than on a wide face at this coverage. Only a metal atom that is added, bare or in a complex, may bond to spectators, and not if one of its ligands is their like. Any other bond to one counts as another species, and so as another step. Whether such a layer would form, or last at a process's temperature, isn't tested here.", "the_layer_alone_in_rev-vdW-DF2": {"copies_by_their_bonds": {"F to 2 Al": 15, "F to 1 Al and 1 Ta": 3, "F to 1 Al": 2, "F to 2 Al and 1 Ta": 1}, "copies_under_a_slab_atom": 1, "it_rebuilds_the_face": "It moves atoms of the slab by up to about 1.6 Å."}, "known_errors": ["Against 9 binding energies of H, O and small molecules on Ru, Rh and Ir, derived from measurements, the mean absolute error was 0.33 eV (29% of the mean size) in rev-vdW-DF2, 0.49 (43%) in r²SCAN+rVV10, 0.33 (29%) in optB88-vdW and 0.29 (25%) in RPBE. In rev-vdW-DF2, all of them were too strong. RPBE's error is mostly that of NH₃ and two alkanes, which it binds too weakly or not at all. In rev-vdW-DF2, 7 differences between them of over 0.2 eV (0.61 on average) were 25% off, and 100% had the right sign. So rev-vdW-DF2 missed our pass mark (0.2 eV and 25%, with differences under 50% off and 85% right in sign). Trends between faces are barely tested. No measured case had a halogen, a precursor or a large ligand, or was on Mo or a compound.", "In all 26 whole reactions that were checked against tabulated enthalpies (of metal halides, carbonyls and RuO₄), all four methods put the way from the gaseous precursor to the film too far uphill, by a mean 1.6 to 1.9 eV a molecule (47% to 57% of the mean size). Their spread doesn't show this error, and how it's shared among the steps is unknown.", "That check is of clean faces. Among spectators only two values were checked, water's binding among O on Ru and CO's barrier to burning among O on Rh (with 0.44 of a layer, against the measured 0.5), and the mean absolute error was 0.18 eV (20% of the mean size) in rev-vdW-DF2, 0.33 (37%) in r²SCAN+rVV10, 0.18 (21%) in optB88-vdW and 0.27 (30%) in RPBE. These are too few for a pass.", "A lower arrangement may exist. A fragment that is no step's reactant has seldom had such a start.", "Of 161 random states and tops on covered faces, a search twice as long from another seed found one lower by over 0.1 eV for 29 (18%), by 1.12 eV at most, and only a higher one for 25. It found one for 1 of the 2 that had none.", "In 14 random cases with no spin in the narrower cells, VASP's r²SCAN+rVV10 gave the saddles' heights over their two ends within 0.008 eV of this program's on average (1.0% of their mean size), and 0.04 eV at worst."], "search": "The learned potential PET-MAD relaxed 112 starts, and then 96 changes to the lowest. The starts brought the free molecule down onto the layer or into a hole in it, or took its poses from the clean face, so a lower form may lie behind a barrier. Some were set aside, as one of the slab's atoms left its site (15 starts); it broke up (13 starts); it left the surface (1 start). Another learned potential relaxed the lowest again. DFT relaxed 8 of the proposed structures. The given state is from one that was taken from the path of a step.", "reaction": "AlCl3(g) → AlCl3*", "its_energy_eV": {"covered": {"rev-vdW-DF2": -1.44, "r²SCAN+rVV10": -1.61, "optB88-vdW": -1.66, "RPBE": -0.72, "range": "0.94 eV, 69% of their mean size (0.22 eV without RPBE)", "signs": "agree"}, "clean": {"rev-vdW-DF2": -2.32, "r²SCAN+rVV10": -2.44, "optB88-vdW": -2.3, "RPBE": -1.45}}, "rise_from_the_clean_face_eV": {"rev-vdW-DF2": 0.88, "r²SCAN+rVV10": 0.83, "optB88-vdW": 0.65, "RPBE": 0.74, "range": "0.23 eV, 30% of their mean size (0.23 eV without RPBE)", "signs": "agree"}, "in_rev-vdW-DF2": {"bonded": "Cl to 1 Al; Al to a spectator's F", "bonded_on_the_clean_face": "Al to 4 Al and 1 Ta; Cl to 1 Al (×2)", "bonds_to_the_slab_Å": {"Cl2–Al(s)": [2.25]}, "own_bonds_Å": {"Al1–Cl2": 2.31, "Al1–Cl3": 2.08, "Al1–Cl4": 2.08}, "bader_charge_e": 0.08, "bader_charges_e": {"Al1": 2.43, "Cl2": -0.79, "Cl3": -0.78, "Cl4": -0.78}, "work_function_eV": {"the_layer_alone": 5.08, "with_it": 5.09}, "to_the_nearest_spectators_Å": ["Al1–F(l) 1.78", "Cl2–F(l) 2.92", "Al1–F(l) 3.29"], "structure_Å": "Al1 0.00 0.00 3.00; Cl2 2.16 -0.77 2.72; Cl3 0.17 1.86 3.92; Cl4 -1.14 -1.55 3.80; Al(s) 2.21 -2.07 0.89; F(l) -0.32 0.24 1.27; F(l) 3.87 -1.61 0.50; F(l) 0.50 -2.64 1.11"}, "notes": ["AlCl3* is bound differently on the clean face (Al to 4 Al and 1 Ta; Cl to 1 Al (×2)), so the two faces' values are of unlike states."], "doubts": ["Some of these results are doubtful; see the notes after them."], "notes_on_the_results": {"doubts": ["AlCl3*, with the layer, moves an atom of the slab by about 1.93 Å, so it doesn't simply lie on the face as that was cut.", "On PET-MAD 16 of 112 starts of AlCl3* broke up, so it may split where it reaches the slab, as most of those starts put it in a ready hole in the layer. Its state is only the lowest that stayed whole."]}, "run_times": ["a search for a fragment's layers with the learned potential PET-MAD (114 atoms): 6,255 s on 16 vCPUs (AMD EPYC).", "anneals by molecular dynamics, and relaxations with a learned potential, and not DFT (105 atoms): 99 s on one shared H100.", "relaxations with a learned potential, and not DFT, 2 runs (105 to 109 atoms): 2 to 3 s each on one shared H100.", "rev-vdW-DF2 relaxation of a slab in our DFT code, 13 runs (105 to 109 atoms): 83 to 385 s each on 16 vCPUs (AMD EPYC, Intel Xeon).", "rev-vdW-DF2 single point on a slab in our DFT code, with a search for lower electronic states, 6 runs (105 to 109 atoms): 53 to 660 s each on 16 vCPUs (AMD EPYC, Intel Xeon).", "a search for a fragment's poses with the learned potential PET-MAD (88 atoms): 585 s on 16 vCPUs (Intel Xeon).", "a search for a fragment's poses among spectators with the learned potential PET-MAD (109 atoms): 1,831 s on 16 vCPUs (Intel Xeon).", "r²SCAN+rVV10 single point on a slab in our DFT code, with a search for lower electronic states, 3 runs (105 to 109 atoms): 141 to 565 s each on 16 vCPUs (AMD EPYC, Intel Xeon).", "optB88-vdW single point on a slab in our DFT code, with a search for lower electronic states, 3 runs (105 to 109 atoms): 91 to 240 s each on 16 vCPUs (Intel Xeon).", "RPBE single point on a slab in our DFT code, with a search for lower electronic states, 3 runs (105 to 109 atoms): 56 to 194 s each on 16 vCPUs (Intel Xeon).", "rev-vdW-DF2 force constants of an adsorbate by finite differences in our DFT code (109 atoms): 1,409 s on 16 vCPUs (Intel Xeon)."]}